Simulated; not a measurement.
{"formula": "BaFe4InO7", "space_group": "P2_1", "property": "Bader charges", "method": {"name": "r²SCAN+U (U = 2.5 eV on Fe), with Bader's analysis of the density", "program": "our DFT code", "known_error": "In our tests on over 100 crystals, our DFT code's and VASP's mean charges of an element differed by 0.01 e in the median, and by about 0.3 e at most, in perchlorates, where our DFT code's match a calculation with all the electrons."}, "notes": ["Sites are numbered by element in the order of the structure's list, and are given only where an element's atoms differ by 0.05 e or more.", "A Bader charge is not an oxidation state: in a salt it's usually smaller, and in an alloy it also counts how the atoms share the space.", "Our own script averages the atoms' charges, and gives any maximum of the density on a bond between two like atoms of a non-metal or metalloid to those atoms.", "The remaining notes are on the crystal's structure and ground state.", "In our tests on oxides, the gap in r²SCAN with a U missed measured ones by 0.5 eV on average, and was about as often too wide as too narrow.", "r²SCAN+U can choose the wrong magnetic order, or give one to a crystal that really has none.", "With a U, an order of the d orbitals can distort a crystal far more than it really does."], "caution": "The crystal's structure or ground state is in some doubt; see the notes after the results.", "values": {"mean_charges_e": {"Ba": 1.59, "Fe": 1.44, "In": 1.99, "O": -1.34}, "charges_of_unlike_sites_e": {"Fe1": 1.34, "Fe2": 1.34, "Fe3": 1.73, "Fe4": 1.36}, "mean_basin_volumes_Å3": {"Ba": 23.9, "Fe": 10.7, "In": 11.8, "O": 13.7}}, "structure": {"cell": {"a": 6.211, "b": 8.991, "c": 6.247, "beta": 90.75}, "sites": [["Ba", "2a", 0.2363, 0, 0.271], ["Fe", "2a", 0.0023, 0.8733, 0.758], ["Fe", "2a", 0.2441, 0.6266, 0.9932], ["Fe", "2a", 0.2646, 0.6269, 0.5052], ["Fe", "2a", 0.4774, 0.8704, 0.7836], ["In", "2a", 0.2495, 0.2472, 0.7424], ["O", "2a", 0.0285, 0.7572, 0.4761], ["O", "2a", 0.0565, 0.2245, 0.0253], ["O", "2a", 0.2264, 0.4961, 0.7418], ["O", "2a", 0.2456, 0.0065, 0.7157], ["O", "2a", 0.2622, 0.5044, 0.2616], ["O", "2a", 0.4615, 0.7773, 0.0614], ["O", "2a", 0.4673, 0.2286, 0.466]], "relaxed_in": "r²SCAN+U (U = 2.5 eV on Fe)", "starting_structure": "a calculated one from the Materials Cloud three-dimensional crystals database, as copied in the data set Massive Atomic Diversity"}, "ground_state": {"method": "r²SCAN+U", "program": "our DFT code", "energy_above_hull_meV_per_atom": 41, "magnetic_order": "ferrimagnetic"}, "notes_on_the_results": {"notes": ["The remaining notes are on the crystal's structure and ground state.", "The crystal's relaxation began in space group F-43m with 13 atoms in the primitive cell, and didn't keep that symmetry.", "The lowest calculated mixture of competing phases rests on the fitted energy of Fe, with which that metal's compounds are usually off by 0.1 eV for each of its atoms, and seldom by over 0.3. Alloys and other metal-rich compounds of Fe are left out in r²SCAN+U, and one of them might lower the mixture."]}, "run_times": {"this_property": ["Our DFT code, r²SCAN+U single point with Bader charges (26 atoms, 108 k-points, spin-polarised): 1.9 min on 16 vCPUs (AMD EPYC)."]}}